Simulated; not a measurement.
{"material": "amorphous SiO₂/largely crystalline HfO₂ with an oxide layer of 75% Ba and 25% Lu", "family": "dipole layers between amorphous silica and largely crystalline hafnia", "design": {"dopant": "Ba", "codopant": "Lu", "share": 25}, "added_cations_1e14_per_cm2": {"Ba": 5.44, "Lu": 1.81}, "method": "Learned potentials made this structure. NEP89 quenched the two films, and PET-MAD relaxed them, and then, with every mass set to 25 u, melted the middle of the stack at 5000 K, held it at 3200 K for 4.5 ps, cooled it to 1400 K in 9 ps and then to 100 K, and relaxed it. r²SCAN at 500 eV (PAW, Γ point, dipole correction) then relaxed it for up to 12 steps, towards 0.12 eV/Å. Atoms tagged 0 stayed where the potentials put them, and those tagged 2 moved as one body. The undoped stacks' and crystalline oxides' values were calculated beforehand in the DFT code, with the same PAW files. A threshold shift is the vacuum step of a blank, which is the same stack with a layer of HfO₂, less this stack's.", "check_against_measurements": "This method missed its check: for six elements, differences between mean shifts were 0.32 V off, where 0.25 was allowed and predicting no change gives 0.44. That supports a large change's direction, and not its size. The other quantities are unchecked. No measured shift was compared for Ba. No measured shift was compared for Lu.", "limits": "There is no silicon channel, gate metal or fixed charge, and the layer was put at the interface by hand. The potentials have no explicit long-range electrostatics. PET-MAD's energies favour large dipoles more than r²SCAN's do, so it probably exaggerates differences between layers. The slab's free faces can set its gap. The melt's height is fixed by an assumed volume for each oxide, which the added thickness mostly repeats.", "note": "This is one small glass. Its step scatters from glass to glass by 0.6 to 1.2 V, depending on the layer, so only the mean of many is a prediction. A state's shares are as the DFT code divides it among the atoms, and another division would give other shares.", "zero_of_the_shifts": "The blank only adds HfO₂ to HfO₂, which should shift nothing, yet its vacuum step lies 0.26 ± 0.05 V from that of the stack with no layer, for an unknown cause. So the zero of these shifts is unsure by about that much, and those from the blank were mostly more negative than the measured ones.", "threshold_shift_of_all_cells_V": {"mean": -1.091, "standard_error": 0.083, "cells": 128, "mean_from_the_stack_with_no_layer": -0.827}, "r2SCAN": {"vacuum_step_hafnia_less_silica_eV": -1.413, "slab_gap_eV": 3.948, "highest_filled_state_shares": {"O": 0.94, "Si": 0.02, "Hf": 0.01, "Ba": 0.01, "Lu": 0.02}, "lowest_empty_state_shares": {"O": 0.39, "Si": 0.0, "Hf": 0.61, "Ba": 0.0, "Lu": 0.0}, "threshold_shift_V": -0.586, "largest_force_left_eV_per_angstrom": 0.096, "dopants": {"Ba": {"effective_coordination_number": 5.44, "oxygen_bond_angstrom": 2.731, "share_of_its_oxygens_on_Si": 0.58, "share_of_its_oxygens_on_Hf": 0.52}, "Lu": {"effective_coordination_number": 5.05, "oxygen_bond_angstrom": 2.189, "share_of_its_oxygens_on_Si": 0.55, "share_of_its_oxygens_on_Hf": 0.45}}, "Si_O_Si_bridges": 41, "oxygens_on_one_Si": 14, "O_O_bonds": 0}, "HSE06_on_that_structure": {"vacuum_step_hafnia_less_silica_eV": -1.544, "slab_gap_eV": 5.008}, "structure_from_the_learned_potentials": {"cell_angstrom": [10.5, 10.5, 29.0], "elements": "O O O O Si O O Si O O O Si O O Si O O Si O O O O O O O O O O Si O Si O Si O O Si O Si O O O O Si O Si O O Si O O Si Si Si O O Si O O O O O Si Si O Si Si O Si Si Si O O O O O O O O O O O Hf Hf O Hf Hf O O O O O O O O O O O O O Hf O Hf O Hf O O O Hf O O O O Hf O O O O O Hf O Hf O Hf Hf Hf Hf Hf Hf Hf Hf O O O Hf Hf O O Hf O O O Hf O Hf O Ba O O Ba O Lu O O O Ba Ba Lu O Ba O Ba", "tags": "10111101010011110011001101001001100010001001010101010111000000010100100111211111222121211122212122222212121112221111221211211111212212222222111211111111111111111", "positions_angstrom": [[1.214, 1.611, 9.976], [8.316, 8.392, 5.246], [5.748, 3.934, 10.875], [7.647, 1.477, 11.878], [9.955, 1.733, 16.4], [10.11, 6.626, 12.57], [6.318, 6.711, 5.067], [4.939, 2.538, 11.067], [1.421, 1.264, 5.321], [5.398, 1.461, 9.957], [6.534, 1.057, 5.746], [5.37, 5.598, 5.759], [3.595, 10.102, 9.886], [4.068, 5.214, 9.509], [6.891, 8.049, 10.544], [5.245, 7.18, 15.538], [9.181, 1.003, 5.387], [1.27, 0.757, 8.618], [5.883, 9.308, 10.297], [4.238, 5.733, 12.108], [0.269, 9.429, 5.522], [5.67, 9.144, 5.554], [7.74, 7.56, 11.869], [3.148, 7.55, 8.768], [2.613, 5.385, 7.362], [6.065, 6.662, 10.24], [7.86, 4.992, 7.923], [8.038, 2.604, 7.104], [5.088, 5.449, 10.801], [3.978, 0.631, 5.522], [2.709, 4.539, 5.978], [9.284, 6.132, 10.01], [2.562, 8.839, 9.702], [3.137, 3.019, 6.275], [5.168, 0.045, 7.819], [8.206, 8.943, 8.146], [1.3, 9.641, 9.04], [0.126, 0.5, 5.905], [1.202, 4.577, 5.386], [2.591, 0.856, 7.691], [0.816, 3.617, 11.586], [9.595, 8.329, 7.568], [6.825, 8.054, 5.828], [2.313, 8.327, 11.183], [2.78, 1.459, 6.19], [3.318, 2.79, 11.046], [8.992, 4.563, 5.584], [8.854, 6.3, 11.638], [10.44, 6.802, 5.593], [8.241, 4.889, 12.179], [10.389, 5.257, 6.066], [0.399, 1.28, 13.767], [3.793, 6.082, 8.203], [1.751, 1.464, 12.74], [9.345, 3.582, 9.558], [6.585, 1.142, 13.029], [3.939, 5.173, 5.09], [8.042, 10.459, 7.581], [7.034, 8.044, 7.457], [0.086, 0.824, 7.517], [4.993, 6.322, 7.16], [9.786, 8.22, 5.952], [7.77, 4.099, 6.574], [8.152, 8.642, 9.695], [9.235, 4.966, 8.793], [5.088, 10.465, 9.435], [6.305, 4.276, 5.915], [5.329, 0.082, 6.196], [1.764, 2.381, 11.328], [7.97, 1.132, 6.469], [10.423, 5.112, 7.701], [9.026, 0.434, 16.439], [6.191, 4.105, 15.913], [9.779, 3.471, 20.151], [5.802, 7.026, 23.879], [9.298, 8.763, 18.168], [4.921, 3.586, 20.193], [7.004, 10.324, 19.546], [2.023, 0.641, 18.739], [0.814, 1.588, 15.476], [8.564, 1.775, 22.116], [1.844, 8.772, 23.505], [4.431, 0.023, 22.406], [6.27, 10.438, 16.592], [9.678, 3.525, 22.406], [5.896, 5.547, 19.894], [5.843, 5.27, 21.923], [9.956, 5.277, 18.151], [8.216, 6.458, 16.432], [10.012, 6.869, 20.183], [8.244, 7.021, 23.931], [2.992, 0.023, 23.929], [3.315, 5.273, 22.117], [1.91, 3.426, 19.823], [0.551, 7.025, 23.877], [10.208, 1.861, 18.065], [5.802, 3.522, 23.88], [0.594, 8.771, 21.92], [2.992, 3.522, 23.933], [1.844, 5.272, 23.505], [8.243, 0.022, 23.929], [7.096, 8.772, 23.506], [2.253, 5.816, 18.921], [1.844, 1.771, 23.505], [4.421, 1.898, 15.352], [0.592, 5.273, 21.919], [7.244, 7.094, 20.159], [8.581, 6.968, 18.553], [4.588, 7.034, 20.337], [3.315, 1.774, 22.116], [8.566, 8.772, 22.116], [8.564, 5.274, 22.115], [6.293, 5.959, 16.676], [4.614, 0.022, 20.335], [6.168, 10.102, 13.268], [9.129, 3.132, 16.336], [8.243, 3.524, 23.932], [5.842, 1.765, 21.923], [3.361, 4.096, 18.501], [0.592, 1.764, 21.921], [6.143, 1.959, 16.188], [7.381, 2.091, 18.431], [7.095, 1.771, 23.507], [5.755, 8.681, 19.721], [0.838, 1.715, 19.806], [0.639, 5.201, 19.801], [8.794, 3.601, 18.33], [8.684, 0.081, 18.515], [4.429, 3.524, 22.409], [5.694, 1.584, 19.688], [2.992, 7.022, 23.93], [5.843, 8.771, 21.922], [9.855, 0.269, 20.161], [9.681, 0.024, 22.404], [7.095, 5.273, 23.507], [3.315, 8.773, 22.116], [0.552, 3.525, 23.875], [4.43, 7.025, 22.406], [5.802, 0.024, 23.878], [0.551, 0.023, 23.877], [6.522, 7.757, 17.937], [4.973, 8.947, 16.569], [7.392, 5.003, 18.597], [9.681, 7.024, 22.404], [7.075, 1.774, 14.453], [1.614, 5.956, 10.961], [4.244, 8.882, 18.372], [2.63, 3.483, 16.848], [1.917, 8.599, 19.494], [10.452, 10.278, 13.718], [2.921, 1.265, 16.763], [4.617, 2.024, 18.069], [5.163, 1.961, 12.575], [4.874, 5.392, 18.117], [9.415, 4.943, 14.569], [3.531, 9.734, 13.075], [9.01, 3.023, 11.529], [9.892, 2.491, 13.516], [8.348, 9.186, 14.438], [3.4, 9.829, 15.796], [4.101, 4.177, 14.294]]}, "structure_after_r2SCAN": {"cell_angstrom": [10.5, 10.5, 29.0], "elements": "O O O O Si O O Si O O O Si O O Si O O Si O O O O O O O O O O Si O Si O Si O O Si O Si O O O O Si O Si O O Si O O Si Si Si O O Si O O O O O Si Si O Si Si O Si Si Si O O O O O O O O O O O Hf Hf O Hf Hf O O O O O O O O O O O O O Hf O Hf O Hf O O O Hf O O O O Hf O O O O O Hf O Hf O Hf Hf Hf Hf Hf Hf Hf Hf O O O Hf Hf O O Hf O O O Hf O Hf O Ba O O Ba O Lu O O O Ba Ba Lu O Ba O Ba", "tags": "10111101010011110011001101001001100010001001010101010111000000010100100111211111222121211122212122222212121112221111221211211111212212222222111211111111111111111", "positions_angstrom": [[1.239, 1.659, 9.954], [8.316, 8.392, 5.246], [5.839, 3.922, 10.809], [7.823, 1.314, 11.582], [10.236, 1.444, 16.085], [10.161, 6.628, 12.531], [6.318, 6.711, 5.067], [5.102, 2.485, 10.972], [1.421, 1.264, 5.321], [5.52, 1.41, 9.86], [6.534, 1.057, 5.746], [5.37, 5.598, 5.759], [3.61, 10.109, 9.89], [4.075, 5.177, 9.478], [6.912, 7.989, 10.53], [5.538, 6.842, 15.224], [9.181, 1.003, 5.387], [1.27, 0.757, 8.618], [5.858, 9.207, 10.228], [4.247, 5.671, 12.052], [0.269, 9.429, 5.522], [5.67, 9.144, 5.554], [7.752, 7.422, 11.837], [3.161, 7.558, 8.733], [2.613, 5.385, 7.362], [6.077, 6.617, 10.195], [7.86, 4.992, 7.923], [8.038, 2.604, 7.104], [5.11, 5.406, 10.754], [3.978, 0.631, 5.522], [2.709, 4.539, 5.978], [9.279, 6.115, 10.001], [2.58, 8.837, 9.682], [3.137, 3.019, 6.275], [5.168, 0.045, 7.819], [8.206, 8.943, 8.146], [1.308, 9.654, 9.058], [0.126, 0.5, 5.905], [1.202, 4.577, 5.386], [2.591, 0.856, 7.691], [1.046, 3.594, 11.68], [9.595, 8.329, 7.568], [6.825, 8.054, 5.828], [2.342, 8.261, 11.134], [2.78, 1.459, 6.19], [3.485, 2.735, 10.948], [8.992, 4.563, 5.584], [8.9, 6.203, 11.64], [10.44, 6.802, 5.593], [8.444, 4.743, 12.187], [10.389, 5.257, 6.066], [0.699, 0.969, 13.553], [3.793, 6.082, 8.203], [2.033, 1.318, 12.583], [9.437, 3.581, 9.536], [6.809, 0.926, 12.759], [3.939, 5.173, 5.09], [8.042, 10.459, 7.581], [7.034, 8.044, 7.457], [0.086, 0.824, 7.517], [4.993, 6.322, 7.16], [9.786, 8.22, 5.952], [7.77, 4.099, 6.574], [8.164, 8.635, 9.701], [9.235, 4.966, 8.793], [5.113, 10.418, 9.415], [6.305, 4.276, 5.915], [5.329, 0.082, 6.196], [1.947, 2.346, 11.279], [7.97, 1.132, 6.469], [10.423, 5.112, 7.701], [9.327, 0.136, 16.12], [6.468, 3.774, 15.629], [10.118, 3.159, 19.809], [6.172, 6.711, 23.526], [9.629, 8.454, 17.826], [5.257, 3.281, 19.857], [7.349, 10.017, 19.203], [2.331, 0.327, 18.398], [1.133, 1.294, 15.228], [8.934, 1.46, 21.764], [2.214, 8.457, 23.152], [4.801, -0.292, 22.053], [6.556, 10.117, 16.284], [10.048, 3.21, 22.053], [6.231, 5.24, 19.54], [6.212, 4.955, 21.57], [10.299, 4.946, 17.786], [8.569, 6.147, 16.086], [10.369, 6.552, 19.827], [8.614, 6.706, 23.579], [3.362, -0.292, 23.577], [3.685, 4.958, 21.765], [2.25, 3.112, 19.454], [0.921, 6.71, 23.524], [10.512, 1.565, 17.741], [6.172, 3.207, 23.528], [0.964, 8.456, 21.568], [3.362, 3.207, 23.58], [2.214, 4.957, 23.152], [8.613, -0.293, 23.577], [7.466, 8.457, 23.154], [2.58, 5.51, 18.557], [2.214, 1.456, 23.153], [4.721, 1.569, 15.053], [0.962, 4.958, 21.566], [7.595, 6.782, 19.819], [8.924, 6.658, 18.213], [4.938, 6.723, 19.99], [3.685, 1.459, 21.764], [8.936, 8.457, 21.764], [8.934, 4.959, 21.762], [6.642, 5.641, 16.324], [4.961, -0.292, 19.984], [6.395, 9.88, 12.911], [9.414, 2.841, 16.018], [8.613, 3.209, 23.58], [6.212, 1.45, 21.571], [3.702, 3.79, 18.145], [0.962, 1.449, 21.568], [6.442, 1.657, 15.896], [7.674, 1.797, 18.094], [7.465, 1.456, 23.155], [6.115, 8.368, 19.375], [1.163, 1.411, 19.461], [0.979, 4.881, 19.442], [9.106, 3.295, 18.0], [9.025, -0.238, 18.189], [4.799, 3.209, 22.057], [6.011, 1.278, 19.345], [3.362, 6.707, 23.578], [6.213, 8.456, 21.57], [10.204, -0.051, 19.825], [10.051, -0.291, 22.051], [7.465, 4.958, 23.155], [3.685, 8.458, 21.763], [0.922, 3.21, 23.522], [4.8, 6.71, 22.054], [6.172, -0.291, 23.526], [0.921, -0.292, 23.524], [6.861, 7.42, 17.605], [5.284, 8.616, 16.245], [7.728, 4.712, 18.247], [10.05, 6.708, 22.051], [7.392, 1.437, 14.19], [1.608, 5.927, 10.805], [4.587, 8.548, 18.051], [2.942, 3.226, 16.482], [2.274, 8.276, 19.132], [10.874, 9.942, 13.466], [3.217, 0.958, 16.441], [4.895, 1.741, 17.753], [5.404, 1.844, 12.433], [5.206, 5.083, 17.772], [10.027, 4.761, 14.428], [3.75, 9.575, 12.894], [9.199, 2.87, 11.467], [10.104, 2.107, 13.339], [8.657, 8.932, 14.091], [3.68, 9.502, 15.542], [4.326, 3.934, 14.108]]}, "run_times": ["melt and quench of 2 cells with the learned potential PET-MAD, 64 runs (161 atoms): 1,954 to 5,116 s each on 4 vCPUs (AMD EPYC, Intel Xeon).", "r²SCAN relaxation, 128 runs (161 atoms): 110 to 1,022 s each on 16 vCPUs (AMD EPYC, Intel Xeon).", "HSE06 single point, 4 runs (161 atoms): 421 to 685 s each on 16 vCPUs (AMD EPYC, Intel Xeon)."]}